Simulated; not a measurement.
{"formula": "YMg4Rh2", "space_group": "P4_2/mnm", "property": "orbital make-up of the electronic states", "method": {"name": "r²SCAN, with Löwdin's projections of the states", "program": "our DFT code", "known_error": "In our tests on 61 crystals, our DFT code and VASP agreed within 0.05 eV on a centre and 1 point on a share nine times in ten, but another choice of orbitals often changes a share by 10 to 60% of itself, and typically moves a centre by 0.1 eV, or by 0.3 for an early metal's d and 0.7 for a metal's p."}, "notes": ["Our DFT code projects the states on free atoms' orbitals, made orthogonal by Löwdin's method, and our own script averages over energy, so counts and shares are approximate.", "A shell's centre is the mean energy of the middle 80% of its filled states, over all its element's atoms, and its marks are the means around their 10% and 90% points. Its count includes its share of the bonds, so a formally empty shell has one too.", "Energies are from the Fermi level, and states are counted down to −12 eV, or −17 for Y 4d. A shell may have gaps between its marks, so its centre is a mean and needn't be a level. Weight in a distant band can pull a mark far out, and the centre too.", "Densities of states are of both spins, and are converged to about 5%, except beside narrow peaks and in dips. Those at the Fermi level are averaged over about 0.1 eV, so beside a steep edge they take in its tail.", "The d shell of Y is wide enough to take in part of the neighbours' states, so its weight in the filled states and at the Fermi level can be too high."], "caution": "Some of these results are doubtful; see the notes after them.", "structure": {"cell": {"a": 7.885, "c": 4.414}, "sites": [["Y", "2a", 0, 0, 0], ["Mg", "8i", 0.1654, 0.5863, 0], ["Rh", "4f", 0.2609, 0.2609, 0]], "relaxed_in": "r²SCAN", "starting_structure": "a calculated one from the Alexandria database"}, "values": {"filled_shells": {"Y 4d": {"electrons_per_atom": 2.1, "centre_eV": -2.17, "lower_mark_eV": -3.9, "upper_mark_eV": -0.4}, "Rh 4d": {"electrons_per_atom": 8.9, "centre_eV": -2.1, "lower_mark_eV": -3.0, "upper_mark_eV": -1.3}}, "states_at_the_fermi_level_per_eV_per_atom": 0.52, "mean_states_per_eV_per_atom_in_ranges_from_the_fermi_level": {"−1.5 to 0 eV": 0.46, "−0.3 to 0 eV": 0.45, "0 to 0.3 eV": 0.52, "0 to 1.5 eV": 0.53}, "shares_at_the_fermi_level_percent": {"Rh 4d": 22, "Y 4d": 21, "the rest": 57}, "states_at_the_fermi_level_per_eV_per_atom_of_its_element": {"Y 4d": 0.76, "Rh 4d": 0.4}}, "ground_state": {"method": "r²SCAN", "program": "our DFT code", "energy_above_hull_meV_per_atom": 88, "magnetic_order": "none"}, "notes_on_the_results": {"notes": ["Within 1.5 eV of the Fermi level the density of states, per eV and atom and averaged over about 0.1 eV, is highest (0.92) at the lower end of that range. Within 1.5 eV of the Fermi level it is lowest (0.35) at −0.95 eV.", "The rest of the states lies in shells that aren't named, such as most elements' outer s, or in no orbital, as between the atoms. At the Fermi level it is so large that the named shells are a poor description. Most metals' empty p shells aren't projected on, so their neighbours' counts and shares take in part of that weight."]}, "run_times": {"this_property": ["Our DFT code, r²SCAN single point with density of states (14 atoms, 200 k-points, 1,215-point k-mesh for the density of states): 23 s on 16 vCPUs (Intel Xeon)."]}}